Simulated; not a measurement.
{"formula": "K8Br5Cl3", "space_group": "R-3m", "property": "relaxed structure and formation energy", "method": {"name": "r²SCAN+rVV10", "program": "dft"}, "notes": ["A learned potential took the relaxation's first steps, and DFT finished it. No distortion of lower symmetry was looked for, except any that an order of spins or orbitals brings, so the crystal may be unstable against one.", "The hull is built from a list of measured and predicted phases of these elements, in the same method. Most of those were relaxed by a learned potential and then loosely by DFT, which in a few left the potential's cell as it was.", "A label such as K1 counts that element's sites, in the structure's order.", "The formation energy is relative to bcc K, solid Br₂ and Cl₂ molecules.", "Our list of phases has no other structure of this formula, so none was compared.", "The gap of a halide in r²SCAN+rVV10 is typically 25 to 35% too narrow, by our tests."], "structure": {"cell": {"a": 9.088, "c": 22.271}, "sites": [["K", "6c", 0, 0, 0.254], ["K", "18h", 0.1639, 0.8361, 0.5861], ["Br", "3a", 0, 0, 0], ["Br", "3b", 0, 0, 0.5], ["Br", "9d", 0.5, 0, 0.5], ["Cl", "9e", 0.5, 0, 0]], "relaxed_in": "r²SCAN+rVV10", "before_relaxation": {"source": "a calculated one from the Alexandria database", "space_group": "R-3m", "cell": {"a": 9.272, "c": 22.95}, "sites": [["K", "6c", 0, 0, 0.2543], ["K", "18h", 0.1639, 0.8361, 0.5862], ["Br", "3a", 0, 0, 0], ["Br", "3b", 0, 0, 0.5], ["Br", "9d", 0.5, 0, 0.5], ["Cl", "9e", 0.5, 0, 0]]}}, "values": {"formation_energy_eV_per_atom": -2.091, "energy_above_hull_meV_per_atom": 4, "cohesive_energy_eV_per_atom": 3.26, "band_gap_eV": 5.16, "gap_is_direct": true, "least_direct_gap_eV": 5.16, "density_g_per_cm3": 2.56, "volume_Å3_per_atom": 33.19, "magnetic_order": "none", "dimensions_of_bonding": 3, "is_polar": false, "nearest_neighbours_Å": {"K–Cl": 3.16, "K–Br": 3.21}, "neighbours": {"K1": "3 Cl at 3.16 Å and 3 Br at 3.27 Å [KCl₃Br₃ octahedron]", "K2": "2 Cl at 3.16 Å and 4 Br (2 at 3.21 and 2 at 3.27 Å) [KCl₂Br₄ octahedron]", "Br1": "6 K at 3.21 Å", "Br2": "6 K at 3.21 Å", "Br3": "6 K at 3.27 Å", "Cl": "6 K at 3.16 Å"}, "lowest_mixture_of_other_formulas": [{"formula": "KBr", "space_group": "Fm-3m", "share_of_atoms": 0.625, "formation_energy_eV_per_atom": -1.979, "structure_is_from": "the Materials Project"}, {"formula": "KCl", "space_group": "Fm-3m", "share_of_atoms": 0.375, "formation_energy_eV_per_atom": -2.288, "structure_is_from": "the Materials Project"}], "energy_above_that_mixture_meV_per_atom": 4}, "notes_on_the_results": {"notes": ["The relaxed crystal is itself among the listed phases, one from Alexandria.", "No moments survive from a start with parallel spins.", "The band gap is direct, at Γ."], "on_the_method": {"known_error": "On compounds with a large volume per atom in our tests, it missed measured formation enthalpies by 0.06 eV per atom and volumes by 1.7% on average. Its competing phases and elements may have used any of our builds. Put on one zero, their energies agreed within 0.13 meV per atom in nine of ten, but about one magnetic run in fifty ended in another state."}}, "run_times": {"relaxation_and_ground_state": ["The learned potential PET-MAD, first guess at the structure, which DFT may not use (16 atoms): 9 s on 4 vCPUs (Intel Xeon).", "r²SCAN+rVV10 single point, 2 runs (16 atoms): 7 s (16 k-points, spin-polarised) and 10 s (4×4×4 k-mesh) on 4 vCPUs (AMD EPYC).", "r²SCAN+rVV10 relaxation (16 atoms, 16 k-points, 5 steps): 9 s on 4 vCPUs (AMD EPYC).", "r²SCAN+rVV10 single point with band energies (16 atoms, 16 k-points, bands at 35 k-points): 9 s on 16 vCPUs (Intel Xeon).", "r²SCAN+rVV10 single point with band energies (16 atoms, 16 k-points, bands at 3 k-points): 6 s on 4 vCPUs (AMD EPYC).", "Together these used 5.1 vCPU-minutes."]}}